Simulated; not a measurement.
{"formula": "CaSe", "space_group": "Fm-3m", "property": "point defect", "of": {"defect": "Mg on Ca's site"}, "method": {"name": "r²SCAN+rVV10 supercell at one k-point, searched from several starting structures in PBEsol, corrected for its size, and set against HSE06's band edges", "program": "VASP 6.6.1, with our DFT code for the band edges and the permittivity, and pydefect 0.10.1 for the correction"}, "notes": ["Charges from +2 to −2 were calculated, in a supercell of 54 atoms whose images lie 12.5 Å apart. There, at one mean-value k-point, away from Γ, VASP relaxed 16 defect structures with PBEsol, and then, with r²SCAN+rVV10, the best at each charge that the defect held. A relaxation stops, often at its first step in the second functional, once it is predicted to gain under 4 meV more in the first or 8 meV in the second, and that gain is counted. One that runs out of steps may have up to 50 meV left. The size correction (after Kumagai and Oba) uses a static permittivity of 10.8.", "An electron that might trap itself beside it wasn't sought. Only the nearest neighbours are listed, so longer bonds may be left out. HSE06 often makes so wide a gap too narrow, by a few tenths of an eV or, in the widest, by over 2 eV, so levels may lie further from one edge or both than is given, and one just inside the true gap may be missed. The edges' error also passes into the formation energies of charged states, and of those with a shallow or localised carrier.", "The remaining notes are on the crystal's structure and ground state.", "The gap in r²SCAN+rVV10 is typically 20 to 30% too narrow, by our tests."], "caution": "Some of these results are doubtful; see the notes after them.", "structure": {"cell": {"a": 5.908}, "sites": [["Ca", "4a", 0, 0, 0], ["Se", "4b", 0.5, 0.5, 0.5]], "relaxed_in": "r²SCAN+rVV10", "starting_structure": "a measured one from the Crystallography Open Database"}, "values": {"host_band_gap_eV": 2.97, "stable_charges": [0], "transition_levels": [], "formation_energy_with_fermi_level_at_valence_band_top_eV": {"0": 0.27}, "formation_energy_with_fermi_level_in_mid_gap_eV": 0.27, "growth_for_these_energies": {"favours_the_defect": "most", "chemical_potentials_from_elements_at_0_K_eV": {"Mg": 0.0, "Ca": -1.73}, "in_equilibrium_with": ["solid MgSe from the Materials Project"]}}, "ground_state": {"method": "r²SCAN+rVV10", "program": "our DFT code", "energy_above_hull_meV_per_atom": 0, "magnetic_order": "none"}, "notes_on_the_results": {"notes": ["Aligned by the mean electrostatic potential, HSE06's valence-band top lies 0.29 eV below r²SCAN+rVV10's, and its conduction-band bottom 0.22 eV above r²SCAN+rVV10's, whose gap is 2.45 eV with the supercell's settings. Unless it is said below, a deep level stays put while those edges move, so its depth changes by that edge's shift.", "The defect is neutral at every Fermi level, with no level in the gap.", "At a charge of 0, it has 6 Se at 2.86 Å, where Ca had 6 Se at 2.95 Å.", "With the Fermi level at the valence-band top, the formation energy is 1.41 eV at a charge of +2. By these runs that charge is never stable, and in a larger cell the defect may not keep it."], "on_the_method": {"known_error": "This sort of defect wasn't checked systematically, but donors' levels deeper than 0.1 eV were 0.4 eV from measured ones on average, and anion vacancies' 0.6 eV; formation energies were 0.5 eV off for Schottky and Frenkel pairs, nearly all in halides, and a like calculation of neutral oxygen vacancies was 0.8 eV off."}}, "run_times": {"this_property": ["Our DFT code, r²SCAN single point, 2 runs (2 atoms): 4 s (6×6×6 k-mesh) and 4 s (9×9×9 k-mesh) on 4 vCPUs (AMD EPYC).", "Our DFT code, r²SCAN single point with band energies, 2 runs (2 atoms, 6×6×6 k-mesh): 4 s (bands at 46 k-points) and 4 s (bands at 6 k-points) on 4 vCPUs (AMD EPYC).", "Our DFT code, HSE06 single point (2 atoms, 6×6×6 k-mesh): 4 s on 16 vCPUs (AMD EPYC).", "Our DFT code, r²SCAN single point with band energies (2 atoms, 7×7×7 k-mesh, bands at 4 k-points): 4 s on 4 vCPUs (AMD EPYC).", "Our DFT code, r²SCAN DFPT Γ-point phonons, permittivity and Born charges with their ground state (2 atoms, 6×6×6 k-mesh, further k-points of its own for the field's response): 11 s on 4 vCPUs (AMD EPYC).", "pydefect, finite-size charge corrections, 17 runs: 2 to 3 s each on 4 vCPUs, summing to 42 s.", "Its runs, timed or not, include those on the perfect crystal, and any on an element, but not those behind its hull of competing phases."]}}